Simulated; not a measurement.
{"formula": "Pr2Te4O11", "space_group": "C2/c", "property": "the band gap in LAK, TASK, mTASK or HLE17, semilocal stand-ins for a hybrid", "method": {"name": "a meta-GGA made for gaps, starting from the crystal as relaxed in r²SCAN", "program": "VASP 6.6.1", "settings": {"functional": "HLE17"}, "run_in": "HLE17", "in_general": "Each meta-GGA is self-consistent on the ground state's structure and magnetic order, without spin–orbit coupling. Against measured gaps, our mean signed errors for s–p semiconductors and for insulators over 4.5 eV were: TASK +0.1 and −0.5 eV, mTASK +0.4 and +0.5, LAK −0.2 and −2.4, HLE17 −0.3 and −1.7, and r²SCAN −0.6 and −2.5. All were low for oxides with empty d shells, and TASK averaged −0.7 in oxides and fluorides. VASP gives the levels, and our own scripts find the band edges. Any check in GPAW calls Libxc through a wrapper of our own for LAK and HLE17, and makes some of its PAW files afresh.", "caveats": ["HLE17's authors scaled its exchange and correlation empirically, partly to match semiconductors' measured band gaps, and this crystal may have been among those used.", "Our PAW files hold the 4f electrons of Pr in the core, as those of a trivalent ion, so its 4f moments and levels are left out unless a method treats that shell by name."]}, "structure": {"cell": {"a": 12.756, "b": 5.283, "c": 16.475, "beta": 105.44}, "sites": [["Pr", "8f", 0.1178, 0.2449, 0.0375], ["Te", "8f", 0.1184, 0.2261, 0.7011], ["Te", "8f", 0.1319, 0.2205, 0.3727], ["O", "4e", 0, 0.6522, 0.25], ["O", "8f", 0.0255, 0.0953, 0.6008], ["O", "8f", 0.0734, 0.3765, 0.4531], ["O", "8f", 0.1456, 0.45, 0.1716], ["O", "8f", 0.2073, 0.0389, 0.9421], ["O", "8f", 0.2515, 0.4312, 0.3727]], "relaxed_in": "r²SCAN", "starting_structure": "a measured one from the Crystallography Open Database"}, "values": {"band_gap_in_HLE17_in_eV": 3.98, "excess_of_the_least_direct_gap_over_the_band_gap_in_HLE17_in_eV": 0.17}, "notes_on_the_results": {"notes": ["Band gap in HLE17, by VASP, on the structure that r²SCAN gave: 3.98 eV, indirect, from Γ to a point near k = (0, 0.58, 0). The least direct gap is 4.15 eV, at Γ. Here k is in the reciprocal axes of the conventional cell.", "Band gap in r²SCAN itself, by our DFT code in the ground state: 3.84 eV, indirect, from Γ to a point near k = (0, 0.57, 0)."]}, "run_times": {"this_calculation": ["VASP, HLE17 ground state and band-edge search (34 atoms, 25 k-points): 16 min on 16 vCPUs (AMD EPYC)."]}}